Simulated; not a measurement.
{"formula": "NiSi3P4", "space_group": "I-42m", "property": "surface energy and band edges", "of": {"face": "(1 1 0)", "terminations": ["NiSiP2, with Si2P2 at 1.83 Å beneath it as cut", "Si2P2, with NiSiP2 at 1.83 Å beneath it as cut"]}, "method": {"name": "r²SCAN on a slab, with HSE06 for the band edges that are marked so", "program": "dft", "known_error": "In our tests on ten faces, ionisation energies were on average 0.4 eV off in HSE06 and 0.8 in r²SCAN, and up to 1.1 and 1.7 too low (MgO), and seven faces' affinities 0.3 and 0.4 eV off on average, and up to 0.9 and 1.2; the surface energy is untested."}, "notes": ["The slab has no spin, so any moment that Ni would take up at the face is left out.", "The band edges given are the crystal's own.", "Broken Si–P bonds may be left dangling, and a face that rebonds can have a far lower energy and other band edges.", "The surface stress is rough: in our test on one face of a metal, it went from 0.8 to 1.9 N/m with the mesh and the thickness.", "The cut breaks 7.9 Si–P (2.26 to 2.28 Å) and 2.6 Ni–P (2.15 Å) bonds per nm², for the two new faces together.", "The slab's two sides differ, so its energy and stress are their means, and any pair of numbers is in the order of the terminations.", "The slab is bare and stoichiometric. A learned potential (PET-OMat) chose its cut and starting positions, from which r²SCAN relaxed it, with its middle held. A reconstruction may have been missed."], "caution": "Some of these results are doubtful; see the notes after them.", "structure": {"cell": {"a": 5.17, "c": 10.368}, "sites": [["Ni", "2a", 0, 0, 0], ["Si", "2b", 0, 0, 0.5], ["Si", "4d", 0, 0.5, 0.25], ["P", "8i", 0.2412, 0.2412, 0.1186]], "relaxed_in": "r²SCAN", "starting_structure": "a measured one from the Crystallography Open Database", "slab": {"atoms": 40, "thickness_A": 18.3, "surface_cell": {"a": 6.34, "b": 6.34, "gamma": 109.6}}}, "values": {"mean_surface_energy_J_per_m2": 0.94, "ionisation_energy_eV": [5.28, 4.86], "electron_affinity_eV": [4.84, 4.42], "ionisation_energy_hse06_eV": [5.66, 5.11], "electron_affinity_hse06_eV": [4.76, 4.21], "work_function_eV": [5.05, 4.63], "mean_tensile_surface_stress_averaged_over_directions_N_per_m": 0.2, "outer_atoms_move_out_from_slab_middle_A": [{"Ni": -0.75, "P": 0.02, "Si": -0.99}, {"P": {"least": 0.05, "greatest": 0.75}, "Si": -0.68}]}, "ground_state": {"method": "r²SCAN", "program": "dft", "energy_above_hull_meV_per_atom": 0, "magnetic_order": "none"}, "notes_on_the_results": {"notes": ["Relaxing forms new Ni–Si bonds of 2.41 Å.", "It moves Si atoms by up to 1.1 Å, so the values are of a face that has rearranged, and may no longer end as it was cut.", "The slab has no gap, because its faces have states of their own or charge passes between them. Moments or a larger reconstruction could open a gap and lower the energy.", "HSE06 was run on a mesh that is coarse for a slab with no gap, so its band edges are less sure.", "The surface stress isn't converged with thickness: a thinner slab gives 0.6 N/m.", "The remaining notes are on the crystal's structure and ground state.", "In r²SCAN, a gap as narrow as this crystal's is often half the real one, or less."]}, "run_times": {"this_property": ["The learned potential PET-OMat, first guess at the structure, which DFT may not use (8 atoms): 15 s on 4 vCPUs (AMD EPYC).", "The learned potential PET-OMat, screening and relaxations of candidate slabs, 3 runs (at most 128 atoms): from 38 s (1 face) to 3.6 min (13 faces) on 16 vCPUs, summing to 5.7 min.", "r²SCAN relaxation in a fixed cell (48 atoms, 10 k-points, cell with vacuum, 5 steps): 98 s on 4 vCPUs (AMD EPYC).", "r²SCAN relaxation in a fixed cell, 10 runs (cell with vacuum): from 18 s (24 atoms, 16 k-points, 6 steps) to 2.2 min (72 atoms, 21 k-points, 8 steps) on 16 vCPUs (AMD EPYC), summing to 8.7 min.", "r²SCAN single point, 9 runs: from 14 s (8 atoms, 252 k-points) to 2.6 min (48 atoms, 44 k-points, cell with vacuum) on 4 vCPUs, summing to 7.5 min.", "r²SCAN single point, 14 runs (cell with vacuum): from 15 s (32 atoms, 36 k-points) to 2.0 min (72 atoms, 44 k-points) on 16 vCPUs (AMD EPYC), summing to 11 min.", "HSE06 single point with band energies (8 atoms, 147 k-points, bands at 4 k-points): 19 s on 16 vCPUs (AMD EPYC).", "r²SCAN single point with band energies (8 atoms, 147 k-points, bands at 1 k-point): 8 s on 4 vCPUs (AMD EPYC).", "r²SCAN single point with band energies (64 atoms, 18 k-points, bands at 22 k-points, cell with vacuum): 2.5 min on 16 vCPUs (AMD EPYC).", "HSE06 single point, 4 runs (cell with vacuum): from 4.8 min (24 atoms, 16 k-points) to 70 min (48 atoms, 8 k-points) on 16 vCPUs (AMD EPYC), summing to 1.8 h.", "Together these used 37 vCPU-hours.", "These runs were for 4 cuts of its faces together."]}}